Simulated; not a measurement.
{"formula": "BN", "space_group": "P6_3/mmc", "property": "point defect", "of": {"defect": "interstitial Ti"}, "method": {"name": "HSE06 supercell at one k-point, with the atoms relaxed from where r²SCAN+rVV10 left them after a search in PBEsol, and corrected for its size, with r²SCAN+rVV10's changes of energy in a larger supercell of 200 atoms", "program": "VASP 6.6.1, with our DFT code for the band gap and the permittivities, and pydefect 0.10.1 for the correction", "known_error": "Twelve levels of V to Ni in five semiconductors, none an oxide or halide, lay 0.2 eV too near the valence band on average and up to 0.75; those tests had no larger supercell and no relaxation in the hybrid. This method failed a later check on impurities of many sorts, though it would have passed without the cases in Ge. It missed 11 of 52 measured levels, and we allowed at most a fifth. With each missed one put at a band edge, it was off by 17% of the gap on average, and a guess of mid-gap by 24%. That leaves out 54 more, which it hadn't settled or hadn't been run for. Of the 33 in hosts other than Ge it missed 2, and was off by 9%, against that guess's 24%."}, "notes": ["Charges from +4 to −2 were calculated, in a supercell of 96 atoms whose images lie 9.9 Å apart. There, at one mean-value k-point, away from Γ, VASP relaxed 15 defect structures with PBEsol, and then, with r²SCAN+rVV10, the best at each charge that the defect held. A relaxation stops, often at its first step in the second functional, once it is predicted to gain under 4 meV more in the first or 8 meV in the second, and that gain is counted. One that runs out of steps may have up to 50 meV left. The size correction (after Kumagai and Oba) uses a static permittivity of 3.2 to 6.3 by axis.", "Where Ti has a partly filled d or f shell, its levels are less sure, since its starting structures and spins come from semilocal functionals, and a hybrid too can misplace such a shell.", "Each charge's spin was chosen at a k-point that splits degenerate levels, and in PBEsol unless another came close there, so a higher one may be the true one. Only its likeliest places were calculated, so a lower one may have been missed. Only the nearest neighbours are listed, so longer bonds may be left out.", "The remaining notes are on the crystal's structure and ground state.", "The gap in r²SCAN+rVV10 is typically 20 to 30% too narrow, by our tests."], "caution": "Some of these results are doubtful; see the notes after them.", "structure": {"cell": {"a": 2.501, "c": 6.526}, "sites": [["B", "2c", "1/3", "2/3", 0.25], ["N", "2d", "1/3", "2/3", 0.75]], "relaxed_in": "r²SCAN+rVV10", "starting_structure": "a measured one from the Crystallography Open Database"}, "values": {"host_band_gap_eV": 5.52, "stable_charges": [2, 1, 0, -1], "transition_levels": [{"charges": "+2/+1", "above_valence_band_eV": 1.58, "below_conduction_band_eV": 3.94}, {"charges": "+1/0", "above_valence_band_eV": 3.95, "below_conduction_band_eV": 1.56}, {"charges": "0/-1", "above_valence_band_eV": 4.81, "below_conduction_band_eV": 0.71}], "capture_of_a_carrier": {"charge_before": 2, "captures": "electron", "zero_phonon_line_eV": 3.94, "relaxation_energy_eV": 0.3, "mean_phonon_energy_meV": 133, "huang_rhys_factor": 2.3, "classical_barrier_to_nonradiative_capture_eV": 10.91, "emission_peak_if_radiative_eV": 3.64, "emission_width_at_300_K_eV": 0.47}}, "ground_state": {"method": "r²SCAN+rVV10", "program": "our DFT code", "energy_above_hull_meV_per_atom": 0, "magnetic_order": "none"}, "notes_on_the_results": {"notes": ["VASP then relaxed the perfect cell and seven of the defect's structures in HSE06, on the same lattice but without dispersion forces. The perfect cell's atoms hardly moved. The valence-band top is the perfect cell's highest level, moved by r²SCAN's step from its k-point to the true top, and the gap of 5.5 eV is HSE06's by our DFT code.", "With r²SCAN+rVV10, VASP also relaxed the states that are stable or nearly so in a larger supercell, of 200 atoms whose images lie 12.5 Å apart, and corrected them likewise. That changed their energies by −0.01 eV at +2, −0.03 eV at +1, −0.05 eV at 0 and −0.13 eV at −1. HSE06 wasn't run in that cell, and its energies at those charges are given the same changes.", "As the Fermi level rises through the gap, the defect's charge goes from +2 to +1, then 0, then −1. (+2/+1) lies 1.58 eV above the valence-band top and 3.94 eV below the conduction-band bottom. (+1/0) lies 3.95 eV above the valence-band top and 1.56 eV below the conduction-band bottom. (0/−1) lies 4.81 eV above the valence-band top and 0.71 eV below the conduction-band bottom.", "Counting from the valence-band top, the study from r²SCAN+rVV10's energies, in the same gap, has (+2/+1) at 1.45 eV; (+1/0) at 3.86 eV; (0/−1) at 4.72 eV.", "At a charge of +2, with two unpaired electrons and 90% of the atoms' spin on one Ti, it has 6 N at 2.28 Å and 6 B at 2.40 Å. At a charge of +1, with three unpaired electrons and 84% of the atoms' spin on one Ti, it has 6 N at 2.31 Å and 6 B at 2.38 Å. At a charge of 0, with two unpaired electrons and 83% of the atoms' spin on one Ti, it has 6 B at 2.26 to 2.36 Å and 6 N at 2.30 Å. At a charge of −1, with one unpaired electron and 88% of the atoms' spin on one Ti, it has 6 B at 2.26 Å and 6 N at 2.30 Å.", "The defect's own relaxation in HSE06 gained 0.03 eV at +4, 0.01 eV at +3, 0.01 eV at +2, 0.02 eV at +1, 0.02 eV at 0, 0.02 eV at −1 and 0.08 eV at −2.", "At a charge of +2 the defect can capture an electron from the conduction-band bottom, which frees 3.94 eV. The atoms then move, by 0.5 amu^½ Å in mass-weighted distance, and give 0.30 eV to phonons, so the emission peaks at 3.64 eV. Of that relaxation, 0.13 eV is the correction for the cell's size, mostly for the ions' polarisation beyond it. The motion and its forces are only those within the cell. By the forces that set off that motion, the phonons' mean energy is 133 meV, and so the Huang–Rhys factor is 2.3. That makes the band 0.47 eV wide at half its height in the cold, and 0.47 eV at 300 K. The two states' parabolas cross 10.9 eV up, which is the classical barrier to capture without light. Any error in HSE06's gap passes into these energies. Stiff modes rule the phonons' mean energy, so the Huang–Rhys factor is a lower bound. This isn't the light of a transition within Ti's own d or f shells, which wasn't calculated. In our one test, HSE06 put the emission of C in GaN 0.6 eV too low.", "HSE06 often makes so wide a gap too narrow, by a few tenths of an eV or, in the widest, by over 2 eV, so levels may lie further from one edge or both than is given, and one just inside the true gap may be missed.", "The functionals r²SCAN+rVV10 and HSE06 agree that this defect can turn positive (a donor level) or negative (an acceptor level), and that it is stable at a charge of +2, +1, 0 and −1. A level counts here however deep it is, and needn't dope the crystal. Of the levels that can be compared, (+2/+1) differs most: r²SCAN+rVV10 and HSE06 put it 26% and 29% of the way up their gaps, and differ by 3% of the gap. These results aren't independent: the hybrid starts from r²SCAN+rVV10's structures and spins and tries no other charge, and r²SCAN+rVV10 takes HSE06's band edges. The defect wasn't calculated in DD-RSH-CAM.", "Across a series of dopants between the atoms in this crystal, r²SCAN+rVV10, HSE06 and DD-RSH-CAM agree on the trend of the levels that all three give as values. Among 7 dopants, 41 pairs of those levels have the same charges and lie at least 5% of the gap apart in some functional, and all three put 41 of these pairs in the same order. That leaves out any level that one of them doesn't settle, on which they may agree less. On whether a dopant can turn positive, negative, both or neither anywhere in the gap, they agree for 7 of the 7 whose stable charges all three give."]}, "run_times": {"this_property": ["Our DFT code, r²SCAN single point, 2 runs (4 atoms): 3 s (324 k-points) and 7 s (1,350 k-points) on 4 vCPUs.", "Our DFT code, r²SCAN single point with band energies, 4 runs (4 atoms): from 2 s (720 k-points, bands at 4 k-points) to 4 s (324 k-points, bands at 140 k-points) on 4 vCPUs, summing to 12 s.", "Our DFT code, HSE06 single point with band energies (4 atoms, 192 k-points, bands at 6 k-points): 12 s on 16 vCPUs (AMD EPYC).", "Our DFT code, r²SCAN DFPT Γ-point phonons, permittivity and Born charges with their ground state (4 atoms, 324 k-points, further k-points of its own for the field's response): 8 s on 4 vCPUs (Intel Xeon 6975P-C).", "pydefect, finite-size charge corrections, 30 runs: 2 to 4 s each on 4 vCPUs (AMD EPYC), summing to 91 s.", "Its runs, timed or not, include those on the perfect crystal, and the semilocal search for the defect's structures."]}}